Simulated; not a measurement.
{"formula": "Y5Ge2Bi", "space_group": "I4/mcm", "property": "Bader charges", "method": {"name": "r²SCAN, with Bader's analysis of the density", "program": "our DFT code", "known_error": "In our tests on over 100 crystals, our DFT code's and VASP's mean charges of an element differed by 0.01 e in the median, and by about 0.3 e at most, in perchlorates, where our DFT code's match a calculation with all the electrons."}, "notes": ["Sites are numbered by element in the order of the structure's list, and are given only where an element's atoms differ by 0.05 e or more.", "A Bader charge is not an oxidation state: in a salt it's usually smaller, and in an alloy it also counts how the atoms share the space.", "Our own script averages the atoms' charges, and gives any maximum of the density on a bond between two like atoms of a non-metal or metalloid to those atoms.", "Electrons between the atoms, as in an electride, count as an atom's unless the density has a maximum there.", "The values leave out spin–orbit coupling."], "caution": "The crystal's structure or ground state is in some doubt; see the notes after the results.", "structure": {"cell": {"a": 7.917, "c": 13.659}, "sites": [["Y", "4c", 0, 0, 0], ["Y", "16l", 0.1544, 0.6544, 0.1397], ["Ge", "8h", 0.3486, 0.8486, 0], ["Bi", "4a", 0, 0, 0.25]], "relaxed_in": "r²SCAN", "starting_structure": "a calculated one from the Alexandria database"}, "values": {"mean_charges_e": {"Y": 1.37, "Ge": -2.21, "Bi": -2.11}, "charges_of_unlike_sites_e": {"Y1": 1.44, "Y2": 1.35}, "mean_basin_volumes_Å3": {"Y": 19.6, "Ge": 33.5, "Bi": 45.9}, "electrons_outside_the_atoms_per_formula_unit": 0.32}, "ground_state": {"method": "r²SCAN", "program": "our DFT code", "energy_above_hull_meV_per_atom": 36, "magnetic_order": "ferromagnetic"}, "notes_on_the_results": {"notes": ["The density has maxima away from the nuclei, whose 0.32 electrons per formula unit belong to no atom.", "The remaining notes are on the crystal's structure and ground state.", "DFT often gives a metal weak moments that the real one lacks, so this one's may not be real."]}, "run_times": {"this_property": ["Our DFT code, r²SCAN single point with Bader charges (16 atoms, 200 k-points, spin-polarised): 38 s on 16 vCPUs (Intel Xeon)."]}}